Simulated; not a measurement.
{"formula": "CdSiP2", "space_group": "I-42d", "property": "second-order optical susceptibility", "method": {"name": "r²SCAN perturbation theory to third order, for the electrons at low frequency with the ions held", "program": "The DFT code, with our own scripts for the figures over directions", "known_error": "The error of these figures isn't known, since our tests against measurement counted no such run."}, "notes": ["The response has local fields but no excitons, and keeps r²SCAN's own gap, which is about 1.6 eV on its k-mesh, though a mesh can miss the band edges.", "The remaining notes are on the crystal's structure and ground state.", "The gap in r²SCAN is typically 20 to 30% too narrow, by our tests."], "caution": "Some of these results are doubtful; see the notes after them.", "structure": {"cell": {"a": 5.696, "c": 10.476}, "sites": [["Cd", "4a", 0, 0, 0], ["Si", "4b", 0, 0, 0.5], ["P", "8d", 0.2963, 0.25, 0.125]], "relaxed_in": "r²SCAN", "starting_structure": "a calculated one from the Open Quantum Materials Database"}, "values": {"powder_d_pm_per_V": null, "largest_d_with_pump_and_harmonic_polarised_alike_pm_per_V": null}, "ground_state": {"method": "r²SCAN", "program": "dft", "energy_above_hull_meV_per_atom": 0, "magnetic_order": "none"}, "notes_on_the_results": {"notes": ["This run failed a check, so its figures are only in these notes, as calculated, and aren't given as values. The program's own bound on the numerical error of its third-order response, in r²SCAN, stayed over a quarter of the largest entry on the meshes that were tried.", "d = χ⁽²⁾/2 in pm/V, with x, y and z along a, b and c: d₁₄ = +76.2, and symmetry gives the rest.", "Kurtz and Perry's root mean square over orientations, as for a powder, is 64.4 pm/V. With the pump and its harmonic polarised alike, d reaches 88.0 pm/V, at θ = 55° from z and φ = 45° from x.", "The electrons' refractive index at low frequency is 3.121 for light polarised across c and 3.068 along it. Miller's ratio, the powder's d over the cube of the mean susceptibility of 8.63, is 0.100 pm/V.", "The k-points, the basis and the real-space grids leave an error of up to about 100% of the largest entry of χ⁽²⁾. That is the program's own bound, whose part from the k-points was 2 to 25 times the true error in our tests."]}, "run_times": {"this_property": ["r²SCAN DFPT Raman tensors and χ⁽²⁾ with their ground state, 2 runs (8 atoms, 6×6×6 k-mesh for the field's response in a reduced basis): 4.4 min (4×4×4 k-mesh) and 5.6 min (6×6×6 k-mesh) on 16 vCPUs (Intel Xeon)."]}}